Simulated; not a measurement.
{"formula": "LaAg3Ga", "space_group": "Cmcm", "property": "relaxed structure and formation energy", "method": {"name": "r²SCAN", "program": "dft", "known_error": "On alloys and other crystals with few anions or none in our tests, it missed measured formation enthalpies by 0.05 eV per atom and volumes by 1.5% on average. Its competing phases and elements may have used any of our builds. Put on one zero, their energies agreed within 0.13 meV per atom in nine of ten, but about one magnetic run in fifty ended in another state."}, "notes": ["A learned potential took the relaxation's first steps, and DFT finished it. No distortion of lower symmetry was looked for, except any that an order of spins or orbitals brings, so the crystal may be unstable against one.", "The hull is built from a list of measured and predicted phases of these elements, in the same method. Most of those were relaxed by a learned potential and then loosely by DFT, which in a few left the potential's cell as it was.", "In our tests the cohesive energies of 22 transition metals missed by 0.4 eV per atom on average, and a compound carries its elements' errors in proportion.", "The states at the Fermi level are averaged over about 0.1 eV.", "A label such as Ag1 counts that element's sites, in the structure's order.", "The formation energy is relative to double hcp La, fcc Ag and α-Ga.", "Our list of phases has no other structure of this formula, so none was compared."], "structure": {"cell": {"a": 5.995, "b": 11.79, "c": 6.158}, "sites": [["La", "4c", 0, 0.2517, 0.25], ["Ag", "4c", 0, 0.6494, 0.25], ["Ag", "8e", 0.2483, 0, 0], ["Ga", "4c", 0, 0.8685, 0.25]], "relaxed_in": "r²SCAN", "before_relaxation": {"source": "a calculated one from the Alexandria database", "space_group": "Cmcm", "cell": {"a": 5.989, "b": 12.174, "c": 6.08}, "sites": [["La", "4c", 0, 0.2494, 0.25], ["Ag", "4c", 0, 0.653, 0.25], ["Ag", "8e", 0.2505, 0, 0], ["Ga", "4c", 0, 0.8673, 0.25]]}}, "values": {"formation_energy_eV_per_atom": -0.283, "energy_above_hull_meV_per_atom": 81, "cohesive_energy_eV_per_atom": 3.36, "band_gap_eV": 0.0, "states_at_fermi_level_per_eV_per_atom": 0.5, "unenhanced_sommerfeld_coefficient_mJ_per_K2_per_mol_of_atoms": 1.19, "density_g_per_cm3": 8.12, "volume_Å3_per_atom": 21.76, "magnetic_order": "none", "dimensions_of_bonding": 3, "is_polar": false, "nearest_neighbours_Å": {"Ag–Ga": 2.58, "La–Ag": 3.23}, "neighbours": {"La": "12 Ag at 3.23 to 3.66 Å and 4 Ga (2 at 3.30 and 2 at 3.39 Å)", "Ag1": "1 Ga at 2.58 Å, 4 Ag at 2.78 Å and 4 La (2 at 3.23 and 2 at 3.29 Å)", "Ag2": "2 Ga at 2.64 Å, 6 Ag at 2.78 to 3.08 Å and 4 La (2 at 3.64 and 2 at 3.66 Å) [distorted cuboctahedron]", "Ga": "5 Ag (1 at 2.58 and 4 at 2.64 Å) and 4 La (2 at 3.30 and 2 at 3.39 Å)"}, "lowest_mixture_of_other_formulas": [{"formula": "La14Ag51", "space_group": "P-6", "share_of_atoms": 0.464, "formation_energy_eV_per_atom": -0.253, "structure_is_from": "the Materials Project"}, {"formula": "LaGa2", "space_group": "P6/mmm", "share_of_atoms": 0.3, "formation_energy_eV_per_atom": -0.819, "structure_is_from": "the Materials Project"}, {"formula": "Ag", "share_of_atoms": 0.236}], "energy_above_that_mixture_meV_per_atom": 81}, "notes_on_the_results": {"notes": ["No lower state came from starting with parallel or opposed spins."]}, "run_times": {"relaxation_and_ground_state": ["The learned potential PET-MAD, first guess at the structure, which DFT may not use (10 atoms): 13 s on 4 vCPUs (AMD EPYC).", "r²SCAN single point, 8 runs (10 atoms): from 14 s (144 k-points, light settings) to 58 s (144 k-points, spin-polarised, light settings) on 4 vCPUs (Intel Xeon), summing to 4.5 min.", "r²SCAN single point, 4 runs (20 atoms, spin-polarised, light settings): from 10 s (72 k-points) to 55 s (96 k-points) on 16 vCPUs, summing to 2.0 min.", "r²SCAN relaxation (10 atoms, 200 k-points, 5 steps): 5 s on 16 vCPUs (AMD EPYC).", "r²SCAN single point with band energies (10 atoms, 200 k-points, bands at 186 k-points): 8 s on 16 vCPUs (AMD EPYC).", "Together these used 55 vCPU-minutes."]}}